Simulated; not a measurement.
{"formula": "NpMoC2", "space_group": "Pnma", "property": "orbital make-up of the electronic states", "method": {"name": "r²SCAN, with Löwdin's projections of the states", "program": "our DFT code", "known_error": "In our tests on 61 crystals, our DFT code and VASP agreed within 0.05 eV on a centre and 1 point on a share nine times in ten, but another choice of orbitals often changes a share by 10 to 60% of itself, and typically moves a centre by 0.1 eV, or by 0.3 for an early metal's d and 0.7 for a metal's p."}, "notes": ["Our DFT code projects the states on free atoms' orbitals, made orthogonal by Löwdin's method, and our own script averages over energy, so counts and shares are approximate.", "A shell's centre is the mean energy of the middle 80% of its filled states, over all its element's atoms, and its marks are the means around their 10% and 90% points. Its count includes its share of the bonds, so a formally empty shell has one too.", "Energies are from the Fermi level, and states are counted down to −12 eV, or −17 for Np 6d, Mo 4d and C 2p. A shell may have gaps between its marks, so its centre is a mean and needn't be a level. Weight in a distant band can pull a mark far out, and the centre too.", "In reality the 5f states of Np are much changed by spin–orbit coupling and by correlation, which are left out, so their figures are only a rough guide.", "Densities of states are of both spins, and are converged to about 5%, except beside narrow peaks and in dips. Those at the Fermi level are averaged over about 0.1 eV, so beside a steep edge they take in its tail.", "The rest of the states lies in shells that aren't named, such as most elements' outer s, or in no orbital, as between the atoms. Most metals' empty p shells aren't projected on, so their neighbours' counts and shares take in part of that weight.", "The d shell of Np is wide enough to take in part of the neighbours' states, so its weight in the filled states and at the Fermi level can be too high.", "The remaining notes are on the crystal's structure and ground state.", "A partly filled 5f shell has several states in r²SCAN, and a calculation can end in one that is up to 0.1 eV per atom above the lowest, with another gap and another ranking of the magnetic orders. In our tests, r²SCAN's volumes for metals with moments on uranium, plutonium or americium ran from 6% too small to 15% too large.", "The ground state's moments on neptunium are the spins alone, without the orbital moments that spin–orbit coupling brings. The real moments on neptunium, and their order, may be quite different, and in many such metals they vanish.", "DFT can miss strong correlation in the 5f bands of neptunium, so the real states at the Fermi level may be quite different.", "r²SCAN can give a metal moments that are too large, or that the real one lacks, and can choose the wrong order."], "structure": {"cell": {"a": 5.75, "b": 3.288, "c": 10.87}, "sites": [["Np", "4c", 0.0768, 0.25, 0.1404], ["Mo", "4c", 0.4194, 0.25, 0.8949], ["C", "4c", 0.1682, 0.25, 0.7529], ["C", "4c", 0.2344, 0.25, 0.4875]], "relaxed_in": "r²SCAN", "starting_structure": "a guess, made by putting other elements into another crystal's structure, and relaxing or resizing it with learned potentials"}, "values": {"filled_shells": {"Np 6d": {"electrons_per_atom": 2.5, "centre_eV": null, "lower_mark_eV": null, "upper_mark_eV": -1.0}, "Np 5f": {"electrons_per_atom": 3.9, "centre_eV": -1.21, "lower_mark_eV": -3.2, "upper_mark_eV": -0.3}, "Mo 4d": {"electrons_per_atom": 4.8, "centre_eV": -3.57, "lower_mark_eV": null, "upper_mark_eV": -0.9}, "C 2p": {"electrons_per_atom": 3.0, "centre_eV": -3.49, "lower_mark_eV": -5.3, "upper_mark_eV": -1.5}}, "states_at_the_fermi_level_per_eV_per_atom": 0.45, "mean_states_per_eV_per_atom_in_ranges_from_the_fermi_level": {"−1.5 to 0 eV": 0.8, "−0.3 to 0 eV": 0.52, "0 to 0.3 eV": 0.66, "0 to 1.5 eV": 1.0}, "shares_at_the_fermi_level_percent": {"Np 5f": 55, "Mo 4d": 22, "C 2p": 13, "Np 6d": 6, "the rest": 2}, "states_at_the_fermi_level_per_eV_per_atom_of_its_element": {"Np 6d": 0.12, "Np 5f": 1.01, "Mo 4d": 0.41, "C 2p": 0.12}}, "ground_state": {"method": "r²SCAN", "program": "our DFT code", "energy_above_hull_meV_per_atom": 0, "magnetic_order": "antiferromagnetic"}, "notes_on_the_results": {"notes": ["Part of Np 6d lies far down, among the s bands, which pull its lower mark down to −10.9 eV, and can pull its centre too, which comes out at −4.42 eV, so neither is given as a value.", "Part of Mo 4d lies far down, among the s bands, which pull its lower mark down to −8.2 eV, so that isn't given as a value.", "Within 1.5 eV of the Fermi level the density of states, per eV and atom and averaged over about 0.1 eV, is highest (1.50) at +1.10 eV. Within 1.5 eV of the Fermi level it is lowest (0.43) at −0.05 eV."]}, "run_times": {"this_property": ["Our DFT code, r²SCAN single point with density of states (16 atoms, 264 k-points, 1,440-point k-mesh for the density of states, spin-polarised): 2.9 min on 16 vCPUs (Intel Xeon)."]}}